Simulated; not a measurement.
{"formula": "Cs2Ga2P2S9", "space_group": "Pmn2_1", "property": "electric field gradients and quadrupole couplings", "method": {"name": "r²SCAN+rVV10", "program": "dft", "known_error": "In our tests on 74 crystals, 83 quadrupole couplings of various elements lay typically 10% from the measured ones, and within 25% four times in five, though small ones can be far off."}, "notes": ["The gradients are for atoms at rest. Vzz is the tensor's principal value of largest size. A coupling is the size of eQVzz/h, for the isotope's tabulated quadrupole moment Q (Stone, IAEA, INDC(NDS)-0833, 2021). A site's number counts its element's sites in the structure's order.", "The remaining notes are on the crystal's structure and ground state.", "The gap in r²SCAN+rVV10 is typically 20 to 30% too narrow, by our tests."], "caution": "Some of these results are doubtful; see the notes after them.", "structure": {"cell": {"a": 7.128, "b": 12.164, "c": 9.873}, "sites": [["Cs", "2a", 0, 0.0962, 0], ["Cs", "2a", 0, 0.6172, 0.3445], ["Ga", "4b", 0.2403, 0.2977, 0.3042], ["P", "2a", 0, 0.0634, 0.4235], ["P", "2a", 0, 0.3129, 0.6137], ["S", "2a", 0, 0.1375, 0.6186], ["S", "2a", 0, 0.3475, 0.8083], ["S", "2a", 0, 0.3574, 0.1782], ["S", "2a", 0, 0.6512, 0.6971], ["S", "2a", 0, 0.9057, 0.4663], ["S", "4b", 0.2401, 0.1069, 0.321], ["S", "4b", 0.2398, 0.3702, 0.5213]], "relaxed_in": "r²SCAN+rVV10", "starting_structure": "a guess, made by putting other elements into another crystal's structure, and relaxing or resizing it with learned potentials"}, "values": {"sites": {"Cs1": {"Vzz_1e21_V_per_m2": 4.07, "asymmetry": 0.16, "isotope": "133Cs", "quadrupole_coupling_size_MHz": 0.338, "highest_NQR_line_MHz": 0.072}, "Cs2": {"Vzz_1e21_V_per_m2": 3.1, "asymmetry": 0.55, "isotope": "133Cs", "quadrupole_coupling_size_MHz": 0.257, "highest_NQR_line_MHz": 0.053}, "Ga": {"Vzz_1e21_V_per_m2": -4.6, "asymmetry": 0.86, "Vzz_axis": "at 38° to its shortest bond (to S)", "isotope": "69Ga", "quadrupole_coupling_size_MHz": 19.0, "highest_NQR_line_MHz": 10.6}, "P1": {"Vzz_1e21_V_per_m2": -3.47, "asymmetry": 0.64}, "P2": {"Vzz_1e21_V_per_m2": -3.83, "asymmetry": 0.64}, "S1": {"Vzz_1e21_V_per_m2": -21.0, "asymmetry": 0.6, "isotope": "33S", "quadrupole_coupling_size_MHz": 35.3, "highest_NQR_line_MHz": 18.7}, "S2": {"Vzz_1e21_V_per_m2": 19.4, "asymmetry": 0.06, "isotope": "33S", "quadrupole_coupling_size_MHz": 32.5, "highest_NQR_line_MHz": 16.3}, "S3": {"Vzz_1e21_V_per_m2": -12.3, "asymmetry": 0.3, "isotope": "33S", "quadrupole_coupling_size_MHz": 20.6, "highest_NQR_line_MHz": 10.5}, "S4": {"Vzz_1e21_V_per_m2": -12.4, "asymmetry": 0.7, "isotope": "33S", "quadrupole_coupling_size_MHz": 20.8, "highest_NQR_line_MHz": 11.2}, "S5": {"Vzz_1e21_V_per_m2": 19.0, "asymmetry": 0.11, "isotope": "33S", "quadrupole_coupling_size_MHz": 31.9, "highest_NQR_line_MHz": 16.0}, "S6": {"Vzz_1e21_V_per_m2": 16.8, "asymmetry": 0.85, "isotope": "33S", "quadrupole_coupling_size_MHz": 28.2, "highest_NQR_line_MHz": 15.7}, "S7": {"Vzz_1e21_V_per_m2": 16.8, "asymmetry": 0.91, "isotope": "33S", "quadrupole_coupling_size_MHz": 28.2, "highest_NQR_line_MHz": 15.9}}}, "ground_state": {"method": "r²SCAN+rVV10", "program": "dft", "energy_above_hull_meV_per_atom": 0, "magnetic_order": "none"}, "notes_on_the_results": {"notes": ["By Löwdin's projections, Ga's p orbital along the axis of Vzz holds 0.58 electrons, and the two across it 0.57 each on average. These counts move charge from anions to cations, so they compare only between sites with like neighbours, and to about 0.03 electron. In our tests an imbalance of under 0.2 electron followed the gradient poorly.", "Where the asymmetry is near 1, Vzz's sign and axis say little."]}, "run_times": {"this_property": ["r²SCAN+rVV10 single point with electric field gradients (30 atoms, 54 k-points): 38 s on 16 vCPUs (Intel Xeon).", "r²SCAN+rVV10 single point (30 atoms, 54 k-points): 67 s on 16 vCPUs (Intel Xeon).", "Together these used 28 vCPU-minutes."]}}